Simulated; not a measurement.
{"material": "amorphous SiO₂/largely crystalline HfO₂ with an oxide layer of 50% Lu and 50% V", "family": "dipole layers between amorphous silica and largely crystalline hafnia", "design": {"dopant": "V", "codopant": "Lu", "share": 50}, "added_cations_1e14_per_cm2": {"Lu": 3.63, "V": 3.63}, "method": "Learned potentials made this structure. NEP89 quenched the two films, and PET-MAD relaxed them, and then, with every mass set to 25 u, melted the middle of the stack at 5000 K, held it at 3200 K for 4.5 ps, cooled it to 1400 K in 9 ps and then to 100 K, and relaxed it. r²SCAN at 500 eV (PAW, Γ point, dipole correction) then relaxed it for up to 12 steps, towards 0.12 eV/Å. Atoms tagged 0 stayed where the potentials put them, and those tagged 2 moved as one body. The undoped stacks' and crystalline oxides' values were calculated beforehand in the DFT code, with the same PAW files. A threshold shift is the vacuum step of a blank, which is the same stack with a layer of HfO₂, less this stack's.", "check_against_measurements": "This method missed its check: for six elements, differences between mean shifts were 0.32 V off, where 0.25 was allowed and predicting no change gives 0.44. That supports a large change's direction, and not its size. The other quantities are unchecked. No measured shift was compared for Lu. No measured shift was compared for V.", "limits": "There is no silicon channel, gate metal or fixed charge, and the layer was put at the interface by hand. The potentials have no explicit long-range electrostatics. PET-MAD's energies favour large dipoles more than r²SCAN's do, so it probably exaggerates differences between layers. The slab's free faces can set its gap. The melt's height is fixed by an assumed volume for each oxide, which the added thickness mostly repeats.", "note": "This is one small glass. Its step scatters from glass to glass by 0.6 to 1.2 V, depending on the layer, so only the mean of many is a prediction. A state's shares are as the DFT code divides it among the atoms, and another division would give other shares.", "zero_of_the_shifts": "The blank only adds HfO₂ to HfO₂, which should shift nothing, yet its vacuum step lies 0.26 ± 0.05 V from that of the stack with no layer, for an unknown cause. So the zero of these shifts is unsure by about that much, and those from the blank were mostly more negative than the measured ones. This layer's mean shift is negative from the blank and positive from the stack with no layer, so the calculation doesn't show which way it moves a threshold.", "threshold_shift_of_all_cells_V": {"mean": -0.132, "standard_error": 0.076, "cells": 128, "mean_from_the_stack_with_no_layer": 0.132}, "r2SCAN": {"vacuum_step_hafnia_less_silica_eV": -2.089, "slab_gap_eV": 1.605, "highest_filled_state_shares": {"Si": 0.03, "O": 0.92, "Hf": 0.0, "Lu": 0.05, "V": 0.0}, "lowest_empty_state_shares": {"Si": 0.0, "O": 0.26, "Hf": 0.02, "Lu": 0.0, "V": 0.72}, "threshold_shift_V": 1.127, "largest_force_left_eV_per_angstrom": 0.084, "dopants": {"Lu": {"effective_coordination_number": 5.16, "oxygen_bond_angstrom": 2.195, "share_of_its_oxygens_on_Si": 0.45, "share_of_its_oxygens_on_Hf": 0.5}, "V": {"effective_coordination_number": 3.93, "oxygen_bond_angstrom": 1.727, "share_of_its_oxygens_on_Si": 0.19, "share_of_its_oxygens_on_Hf": 0.62}}, "Si_O_Si_bridges": 41, "oxygens_on_one_Si": 14, "O_O_bonds": 0}, "structure_from_the_learned_potentials": {"cell_angstrom": [10.5, 10.5, 29.0], "elements": "Si O Si O O Si Si O Si O O O O Si O Si O O O O Si O Si O O Si Si Si O O O O Si O O Si O O O Si O O O Si O Si O O O O O O O Si Si O O O O O O O Si Si Si O Si O O Si O O Hf Hf Hf Hf Hf O O O Hf Hf O Hf Hf O O O O O O Hf O O O O O O Hf Hf O Hf O O O O O O Hf O O O Hf O Hf O Hf Hf O O O O O Hf O Hf O O O O O Hf Hf O Hf Hf O O O O O O O O O O O Lu O V O O O O O V Lu O V O O O Lu V Lu O O O", "tags": "111100101001000000000101111000010101001010100010101100110001111111110011222122222111221121121212111112121112121222121121221212121221122121112122111111111111111111111111", "positions_angstrom": [[7.072, 4.771, 8.887], [2.401, 1.601, 11.46], [0.858, 1.06, 11.47], [2.55, 7.687, 11.78], [0.617, 8.298, 5.509], [5.634, 7.336, 8.19], [5.475, 4.635, 11.543], [6.863, 6.361, 8.639], [1.186, 8.581, 11.549], [8.092, 10.269, 7.585], [0.619, 5.64, 5.645], [7.751, 0.282, 10.076], [3.835, 1.949, 5.019], [0.667, 4.243, 6.475], [4.625, 6.351, 7.364], [8.202, 0.136, 5.991], [4.425, 3.103, 7.26], [7.179, 9.641, 5.179], [0.771, 4.534, 8.073], [8.822, 2.155, 8.22], [4.677, 1.736, 8.099], [5.914, 4.254, 10.001], [8.435, 2.931, 6.853], [5.175, 8.086, 9.509], [4.52, 4.29, 15.172], [2.627, 6.026, 11.551], [3.474, 0.815, 10.543], [1.352, 7.004, 6.105], [7.817, 1.752, 5.868], [5.42, 7.312, 5.017], [9.778, 3.491, 6.153], [0.807, 8.653, 9.988], [3.579, 0.453, 5.662], [7.078, 3.962, 14.628], [2.006, 3.444, 6.042], [7.11, 7.085, 12.388], [9.753, 10.49, 5.51], [1.272, 7.04, 7.738], [5.954, 8.263, 12.387], [5.799, 8.831, 5.584], [4.603, 0.056, 11.377], [2.869, 7.014, 5.556], [2.713, 10.25, 9.534], [7.788, 0.97, 8.634], [6.238, 1.427, 8.423], [0.658, 9.84, 6.007], [5.296, 3.444, 12.682], [2.009, 0.063, 5.452], [10.048, 6.442, 9.578], [0.725, 9.852, 7.616], [7.929, 2.437, 16.686], [3.0, 9.231, 14.124], [3.978, 0.544, 7.24], [3.627, 3.347, 5.864], [9.025, 5.86, 10.673], [0.378, 0.733, 9.926], [5.976, 8.555, 7.177], [4.214, 4.76, 5.266], [7.401, 4.099, 7.376], [2.0, 5.319, 12.882], [9.567, 5.25, 12.036], [4.029, 1.952, 9.542], [5.59, 3.388, 14.305], [0.905, 5.947, 8.887], [8.372, 3.516, 15.502], [6.514, 5.607, 12.35], [1.146, 10.021, 9.159], [8.358, 4.638, 9.838], [4.566, 9.791, 5.101], [4.319, 6.324, 5.761], [10.486, 2.123, 12.205], [1.94, 5.724, 10.116], [6.797, 4.381, 22.451], [9.385, 2.628, 23.549], [4.134, 9.63, 23.542], [4.511, 4.255, 17.363], [9.387, 9.628, 23.547], [8.238, 0.882, 23.975], [5.388, 6.129, 21.966], [2.666, 6.13, 22.162], [1.551, 4.381, 22.453], [4.917, 9.839, 19.956], [4.101, 4.227, 19.368], [0.299, 2.636, 19.765], [9.384, 6.127, 23.549], [5.428, 4.384, 23.926], [5.07, 10.362, 17.904], [1.023, 4.406, 20.356], [0.178, 7.883, 23.915], [8.977, 5.529, 18.874], [9.58, 3.062, 14.642], [1.551, 7.882, 22.446], [3.584, 8.687, 16.681], [8.236, 4.381, 23.977], [5.862, 2.601, 18.137], [0.177, 4.376, 23.923], [4.024, 7.96, 19.433], [9.397, 7.977, 19.863], [2.504, 7.482, 18.162], [10.066, 6.214, 16.782], [9.152, 10.24, 18.791], [6.8, 7.876, 22.447], [8.741, 4.706, 16.561], [2.664, 2.633, 22.166], [3.348, 2.514, 17.011], [0.797, 2.704, 17.781], [5.489, 9.107, 14.957], [0.139, 2.623, 21.967], [4.99, 2.484, 19.994], [7.918, 6.127, 22.155], [3.771, 0.934, 20.051], [5.385, 2.639, 21.966], [6.801, 0.881, 22.448], [2.664, 9.632, 22.154], [0.272, 9.562, 19.682], [5.427, 0.882, 23.914], [1.706, 9.297, 15.774], [8.002, 8.681, 18.519], [8.238, 7.874, 23.975], [10.402, 8.836, 14.733], [7.913, 2.633, 22.161], [2.987, 7.885, 23.972], [1.052, 0.843, 20.29], [4.134, 2.632, 23.552], [6.634, 8.134, 20.118], [1.548, 0.881, 22.448], [1.425, 7.799, 20.211], [2.987, 0.879, 23.973], [0.038, 7.697, 12.327], [0.136, 9.632, 21.962], [5.428, 7.881, 23.918], [7.756, 3.986, 18.49], [6.351, 1.231, 16.724], [2.987, 4.384, 23.983], [4.136, 6.132, 23.551], [10.46, 6.22, 19.966], [5.387, 9.627, 21.959], [6.351, 0.82, 20.311], [1.628, 3.787, 15.316], [1.509, 7.222, 16.065], [0.143, 6.126, 21.968], [6.188, 5.198, 17.838], [0.178, 0.876, 23.921], [7.91, 9.628, 22.165], [3.466, 5.908, 17.177], [4.138, 5.519, 11.417], [8.93, 2.724, 19.456], [2.736, 5.659, 14.981], [6.667, 4.302, 20.283], [4.498, 8.51, 13.683], [0.966, 6.114, 18.238], [8.98, 7.725, 17.081], [7.12, 9.885, 16.78], [8.034, 7.494, 13.685], [1.063, 10.058, 12.182], [5.368, 8.967, 16.786], [0.2, 3.923, 13.152], [8.029, 7.178, 11.048], [1.774, 2.434, 16.411], [10.214, 6.108, 14.66], [1.315, 9.186, 17.889], [1.549, 0.818, 15.794], [5.488, 6.214, 19.687], [9.778, 7.546, 13.852], [6.179, 9.502, 10.592], [5.602, 1.896, 15.019], [6.066, 7.732, 17.593], [4.284, 6.948, 14.1]]}, "structure_after_r2SCAN": {"cell_angstrom": [10.5, 10.5, 29.0], "elements": "Si O Si O O Si Si O Si O O O O Si O Si O O O O Si O Si O O Si Si Si O O O O Si O O Si O O O Si O O O Si O Si O O O O O O O Si Si O O O O O O O Si Si Si O Si O O Si O O Hf Hf Hf Hf Hf O O O Hf Hf O Hf Hf O O O O O O Hf O O O O O O Hf Hf O Hf O O O O O O Hf O O O Hf O Hf O Hf Hf O O O O O Hf O Hf O O O O O Hf Hf O Hf Hf O O O O O O O O O O O Lu O V O O O O O V Lu O V O O O Lu V Lu O O O", "tags": "111100101001000000000101111000010101001010100010101100110001111111110011222122222111221121121212111112121112121222121121221212121221122121112122111111111111111111111111", "positions_angstrom": [[7.044, 4.766, 8.862], [2.387, 1.572, 11.466], [0.823, 1.094, 11.413], [2.525, 7.76, 11.728], [0.617, 8.298, 5.509], [5.634, 7.336, 8.19], [5.401, 4.636, 11.43], [6.863, 6.361, 8.639], [1.127, 8.624, 11.512], [8.092, 10.269, 7.585], [0.619, 5.64, 5.645], [7.77, 0.305, 10.085], [3.835, 1.949, 5.019], [0.667, 4.243, 6.475], [4.625, 6.351, 7.364], [8.202, 0.136, 5.991], [4.425, 3.103, 7.26], [7.179, 9.641, 5.179], [0.771, 4.534, 8.073], [8.822, 2.155, 8.22], [4.677, 1.736, 8.099], [5.838, 4.242, 9.9], [8.435, 2.931, 6.853], [5.147, 8.078, 9.503], [4.48, 4.293, 15.0], [2.608, 6.1, 11.481], [3.454, 0.756, 10.574], [1.352, 7.004, 6.105], [7.817, 1.752, 5.868], [5.42, 7.312, 5.017], [9.778, 3.491, 6.153], [0.729, 8.666, 9.959], [3.579, 0.453, 5.662], [7.026, 3.841, 14.406], [2.006, 3.444, 6.042], [7.031, 7.059, 12.311], [9.753, 10.49, 5.51], [1.272, 7.04, 7.738], [5.912, 8.252, 12.301], [5.799, 8.831, 5.584], [4.524, -0.061, 11.461], [2.869, 7.014, 5.556], [2.7, 10.199, 9.561], [7.788, 0.97, 8.634], [6.238, 1.427, 8.423], [0.658, 9.84, 6.007], [5.181, 3.414, 12.519], [2.009, 0.063, 5.452], [9.971, 6.431, 9.509], [0.725, 9.852, 7.616], [7.84, 2.341, 16.483], [2.867, 9.318, 13.99], [3.978, 0.544, 7.24], [3.627, 3.347, 5.864], [8.965, 5.872, 10.63], [0.391, 0.769, 9.863], [5.976, 8.555, 7.177], [4.214, 4.76, 5.266], [7.401, 4.099, 7.376], [1.984, 5.382, 12.798], [9.513, 5.323, 12.016], [4.065, 1.868, 9.576], [5.504, 3.343, 14.128], [0.854, 5.957, 8.861], [8.302, 3.416, 15.309], [6.447, 5.576, 12.267], [1.134, 10.019, 9.145], [8.289, 4.614, 9.864], [4.566, 9.791, 5.101], [4.319, 6.324, 5.761], [10.449, 2.204, 12.067], [1.872, 5.767, 10.097], [6.704, 4.329, 22.238], [9.291, 2.575, 23.336], [4.041, 9.578, 23.329], [4.436, 4.221, 17.173], [9.293, 9.575, 23.334], [8.144, 0.829, 23.762], [5.295, 6.076, 21.753], [2.573, 6.078, 21.949], [1.457, 4.328, 22.24], [4.84, 9.798, 19.742], [4.023, 4.171, 19.177], [0.185, 2.585, 19.566], [9.29, 6.074, 23.336], [5.335, 4.331, 23.712], [4.99, 10.328, 17.703], [0.943, 4.346, 20.153], [0.085, 7.83, 23.702], [8.958, 5.408, 18.649], [9.563, 2.976, 14.52], [1.458, 7.829, 22.232], [3.51, 8.678, 16.505], [8.143, 4.328, 23.764], [5.764, 2.542, 17.91], [0.084, 4.324, 23.71], [3.941, 7.928, 19.247], [9.314, 7.894, 19.63], [2.422, 7.469, 17.975], [9.981, 6.09, 16.622], [9.062, 10.167, 18.567], [6.706, 7.823, 22.234], [8.614, 4.631, 16.357], [2.57, 2.58, 21.952], [3.218, 2.513, 16.846], [0.654, 2.757, 17.578], [5.358, 9.249, 14.756], [0.046, 2.57, 21.754], [4.917, 2.433, 19.783], [7.825, 6.074, 21.942], [3.696, 0.884, 19.859], [5.292, 2.586, 21.753], [6.708, 0.828, 22.234], [2.57, 9.579, 21.941], [0.163, 9.509, 19.477], [5.334, 0.83, 23.701], [1.56, 9.304, 15.606], [7.917, 8.603, 18.287], [8.144, 7.821, 23.762], [10.267, 8.801, 14.635], [7.82, 2.58, 21.948], [2.894, 7.832, 23.759], [0.947, 0.798, 20.069], [4.041, 2.58, 23.339], [6.56, 8.066, 19.904], [1.455, 0.828, 22.235], [1.342, 7.751, 20.009], [2.894, 0.827, 23.76], [0.002, 7.694, 12.258], [0.043, 9.579, 21.748], [5.335, 7.829, 23.705], [7.679, 3.899, 18.27], [6.254, 1.159, 16.502], [2.894, 4.332, 23.769], [4.043, 6.079, 23.338], [10.401, 6.156, 19.755], [5.293, 9.574, 21.746], [6.274, 0.771, 20.092], [1.557, 3.841, 15.158], [1.478, 7.234, 15.899], [0.05, 6.074, 21.755], [6.121, 5.137, 17.65], [0.084, 0.823, 23.708], [7.817, 9.576, 21.952], [3.44, 5.905, 17.029], [4.108, 5.581, 11.31], [8.819, 2.628, 19.262], [2.712, 5.699, 14.849], [6.59, 4.24, 20.074], [4.36, 8.634, 13.478], [0.921, 6.067, 18.037], [8.91, 7.612, 16.882], [7.037, 9.816, 16.593], [7.954, 7.424, 13.626], [0.951, 10.091, 12.149], [5.272, 8.923, 16.57], [0.184, 3.967, 13.076], [7.968, 7.187, 10.992], [1.652, 2.457, 16.231], [10.19, 6.052, 14.539], [1.234, 9.176, 17.711], [1.419, 0.842, 15.646], [5.39, 6.176, 19.467], [9.696, 7.487, 13.746], [6.174, 9.521, 10.543], [5.463, 1.854, 14.834], [5.966, 7.663, 17.359], [4.179, 7.075, 13.93]]}, "run_times": ["melt and quench of 2 cells with the learned potential PET-MAD, 64 runs (168 atoms): 2,407 to 5,410 s each on 4 vCPUs (AMD EPYC, Intel Xeon).", "r²SCAN relaxation, 128 runs (168 atoms): 108 to 1,601 s each on 16 vCPUs (AMD EPYC, Intel Xeon).", "HSE06 single point, 4 runs (168 atoms): 664 to 1,218 s each on 16 vCPUs (AMD EPYC, Intel Xeon)."]}